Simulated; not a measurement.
{"formula": "Na3NbO4", "space_group": "C2/m", "property": "electric field gradients and quadrupole couplings", "method": {"name": "r²SCAN", "program": "dft", "known_error": "In our tests on 74 crystals, 83 quadrupole couplings of various elements lay typically 10% from the measured ones, and within 25% four times in five, though small ones can be far off."}, "notes": ["The gradients are for atoms at rest. Vzz is the tensor's principal value of largest size. A coupling is the size of eQVzz/h, for the isotope's tabulated quadrupole moment Q (Stone, IAEA, INDC(NDS)-0833, 2021). A site's number counts its element's sites in the structure's order.", "The remaining notes are on the crystal's structure and ground state.", "In a wide-gap oxide of Ti, V, Nb, Ta, Mo or W, the gap in r²SCAN is typically 0 to 15% below the measured edge of absorption, by our tests."], "caution": "Some of these results are doubtful; see the notes after them.", "values": {"sites": {"Na1": {"Vzz_1e21_V_per_m2": 2.2, "asymmetry": 0.64, "Vzz_axis": "at 89° to its shortest bond (to O)", "isotope": "23Na", "quadrupole_coupling_size_MHz": 5.54, "highest_NQR_line_MHz": 2.96}, "Na2": {"Vzz_1e21_V_per_m2": -1.53, "asymmetry": 0.64, "Vzz_axis": "at 41° to its shortest bond (to O)", "isotope": "23Na", "quadrupole_coupling_size_MHz": 3.84, "highest_NQR_line_MHz": 2.05}, "Na3": {"Vzz_1e21_V_per_m2": -1.16, "asymmetry": 0.56, "Vzz_axis": "at 39° to its shortest bond (to O)", "isotope": "23Na", "quadrupole_coupling_size_MHz": 2.91, "highest_NQR_line_MHz": 1.53}, "Na4": {"Vzz_1e21_V_per_m2": -1.79, "asymmetry": 0.04, "Vzz_axis": "towards a neighbouring O", "isotope": "23Na", "quadrupole_coupling_size_MHz": 4.5, "highest_NQR_line_MHz": 2.25}, "Na5": {"Vzz_1e21_V_per_m2": 0.51, "asymmetry": 0.37, "Vzz_axis": "at 67° to its shortest bond (to O)", "isotope": "23Na", "quadrupole_coupling_size_MHz": 1.29, "highest_NQR_line_MHz": 0.661}, "Na6": {"Vzz_1e21_V_per_m2": -1.52, "asymmetry": 0.76, "Vzz_axis": "at 14° to its shortest bond (to O)", "isotope": "23Na", "quadrupole_coupling_size_MHz": 3.81, "highest_NQR_line_MHz": 2.08}, "Nb1": {"Vzz_1e21_V_per_m2": -4.99, "asymmetry": 0.05, "isotope": "93Nb", "quadrupole_coupling_size_MHz": 38.6, "highest_NQR_line_MHz": 6.44}, "Nb2": {"Vzz_1e21_V_per_m2": -1.81, "asymmetry": 0.23, "isotope": "93Nb", "quadrupole_coupling_size_MHz": 14.0, "highest_NQR_line_MHz": 2.33}, "O1": {"Vzz_1e21_V_per_m2": -1.31, "asymmetry": 0.59, "isotope": "17O", "quadrupole_coupling_size_MHz": 0.809, "highest_NQR_line_MHz": 0.229}, "O2": {"Vzz_1e21_V_per_m2": 0.55, "asymmetry": 0.84, "isotope": "17O", "quadrupole_coupling_size_MHz": 0.341, "highest_NQR_line_MHz": 0.092}, "O3": {"Vzz_1e21_V_per_m2": 0.77, "asymmetry": 0.84, "isotope": "17O", "quadrupole_coupling_size_MHz": 0.474, "highest_NQR_line_MHz": 0.129}, "O4": {"Vzz_1e21_V_per_m2": -1.61, "asymmetry": 0.37, "isotope": "17O", "quadrupole_coupling_size_MHz": 0.996, "highest_NQR_line_MHz": 0.291}, "O5": {"Vzz_1e21_V_per_m2": 0.83, "asymmetry": 0.98, "isotope": "17O", "quadrupole_coupling_size_MHz": 0.511, "highest_NQR_line_MHz": 0.136}}}, "structure": {"cell": {"a": 11.077, "b": 12.959, "c": 5.717, "beta": 109.3}, "sites": [["Na", "2a", 0, 0, 0], ["Na", "2b", 0, 0.5, 0], ["Na", "4f", 0.25, 0.25, 0.5], ["Na", "4g", 0, 0.2408, 0], ["Na", "4h", 0, 0.124, 0.5], ["Na", "8j", 0.2456, 0.3734, 0.0203], ["Nb", "4h", 0, 0.3662, 0.5], ["Nb", "4i", 0.2388, 0, 0.47], ["O", "4i", 0.1546, 0, 0.7074], ["O", "4i", 0.3872, 0, 0.3016], ["O", "8j", 0.1042, 0.271, 0.7258], ["O", "8j", 0.1202, 0.3881, 0.3092], ["O", "8j", 0.1455, 0.1082, 0.2682]], "relaxed_in": "r²SCAN", "starting_structure": "a measured one from the Crystallography Open Database"}, "ground_state": {"method": "r²SCAN", "program": "dft", "energy_above_hull_meV_per_atom": 0, "magnetic_order": "none"}, "notes_on_the_results": {"notes": ["Where the asymmetry is near 1, Vzz's sign and axis say little."]}, "run_times": {"this_property": ["r²SCAN single point with electric field gradients (32 atoms, 112 k-points): 16 s on 16 vCPUs (AMD EPYC)."]}}